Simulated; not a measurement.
{"formula": "CaV4O9", "space_group": "P4/n", "property": "band gap and magnetic moments under pressure", "method": {"name": "r²SCAN+U (U = 1 eV on V), from cells of slightly less and more volume with the shape and atoms relaxed, at 0 K", "program": "dft", "known_error": "In our tests of r²SCAN on nine mostly stiff crystals without moments, the gap's dE/d ln V was on average 1.0 eV from the measured one and its dE/dP 7 meV per GPa, though a soft crystal's error per GPa can be many times that, and those tests say nothing of a magnet's slopes."}, "notes": ["The remaining notes are on the crystal's structure and ground state.", "r²SCAN+U can choose the wrong magnetic order, or give one to a crystal that really has none.", "A U can give moments to a compound with one d electron that really has none, as it does the metal SrVO₃, and VO₂, whose ions really pair."], "caution": "The crystal's structure or ground state is in some doubt; see the notes after the results.", "structure": {"origin_choice": 2, "cell": {"a": 8.303, "c": 5.007}, "sites": [["Ca", "2c", 0.25, 0.25, 0.3361], ["V", "8g", 0.0367, 0.6589, 0.1306], ["O", "2a", 0.25, 0.75, 0], ["O", "8g", 0.0002, 0.3227, 0.5552], ["O", "8g", 0.0434, 0.1431, 0.0334]], "relaxed_in": "r²SCAN+U (U = 1 eV on V)", "starting_structure": "a measured one from the Crystallography Open Database"}, "values": {"gap_slope_with_pressure_meV_per_GPa": -21.1, "gap_slope_with_log_volume_eV": 1.07, "least_direct_gap_slope_with_log_volume_eV": 1.05, "log_moment_slope_with_log_volume": 0.17, "hydrostatic_bulk_modulus_GPa": 50.7}, "ground_state": {"method": "r²SCAN+U", "program": "dft", "energy_above_hull_meV_per_atom": 6, "band_gap_eV": 2.33, "magnetic_order": "antiferromagnetic", "kind_of_order_is_decided_in_this_method": false}, "notes_on_the_results": {"notes": ["With 2% less and more volume (steps of 0.02 in ln V), and the shape and atoms relaxed, in the same magnetic order, the pressure changes by +1.04 and −0.99 GPa, which is a bulk modulus of 50.7 GPa. Each 1% of volume changes a by 0.09% and c by 0.82%.", "The r²SCAN+U gap changes by −24 meV when squeezed and by +19 meV when stretched, so dE/d ln V is 1.07 eV and dE/dP is −21.1 meV per GPa.", "The least direct gap changes by −24 meV when squeezed and by +18 meV when stretched, so its dE/d ln V is 1.05 eV and its dE/dP is −20.6 meV per GPa.", "The integral of the spin density's size, which is 0.35 μB per atom, changes by −0.33% when squeezed and by +0.33% when stretched, so d ln m/d ln V is 0.17.", "The remaining notes are on the crystal's structure and ground state.", "Learned potentials relaxed some other structures of this formula and put them higher, and DFT didn't calculate them, so one may still be lower.", "The magnetic order is undecided, since the lowest states are too close to rank with confidence."]}, "run_times": {"this_property": ["r²SCAN+U relaxation in a fixed cell, 5 runs (56 atoms, 64 k-points, spin-polarised): from 3.1 min (4 steps) to 7.3 min (3 steps) on 16 vCPUs (AMD EPYC), summing to 27 min.", "r²SCAN+U single point with band energies, 3 runs (56 atoms, 64 k-points, bands at 22 k-points, spin-polarised): 77 s to 2.7 min each on 16 vCPUs, summing to 6.1 min.", "Together these used 8.8 vCPU-hours."]}}